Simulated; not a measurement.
{"formula": "InAl3As4", "space_group": "P-43m", "property": "a dopant's or impurity's charge states, levels and formation energy", "of": {"defect": "Au on Al's site"}, "series": ["Guests on Al's site in InAl3As4 (P-43m)", "Au on Al's site in different crystals"], "results": {"r²SCAN": {"method": {"name": "r²SCAN supercell at one k-point, searched from several starting structures in PBEsol, corrected for its size, and set against HSE06's band edges, with the energies of the states that are stable or nearly so from a larger supercell of 96 atoms", "program": "VASP 6.6.1 for the supercells and the alignment of the band edges, and our DFT code for the host's permittivities, gap in HSE06 and competing phases, with our own scripts for the search, the relaxations and the size correction", "known_error": "As it's run here, against 33 measured levels of 4d and 5d metals on a site (21 in Si or Ge), this method was 0.18 eV off on average, or 14% of the gap (35% at worst), and mostly too high, where guessing mid-gap is 26% off. Any that it didn't find in the gap (5) count as at its edge. That passed our mark. The tests of the method as it's run here weren't blind: the calculation, and our rules for which values count, were refined after results on those cases had been seen, though nothing was fitted to them. Formation energies were checked only for 8 interstitial 3d metals in Si, and were 0.43 eV (16%) from measured ones on average, and mostly too low.", "formation_energies": "They are VASP's, all raised by 0.03 eV, which is our DFT code's difference from it on single points at a charge of −1, each with its own elements. That is because VASP's PAW files here are lighter."}, "values": {"host_band_gap_in_HSE06_eV": 2.15, "stable_charges": [1, 0, -1, -2], "further_charges_may_be_stable": true, "transition_levels": [{"charges": "+1/0", "above_valence_band_eV": 0.39, "below_conduction_band_eV": 1.76}, {"charges": "0/-1", "above_valence_band_eV": 0.76, "below_conduction_band_eV": 1.39}, {"charges": "-1/-2", "above_valence_band_eV": 1.24, "below_conduction_band_eV": 0.91}], "formation_energy_with_fermi_level_at_valence_band_top_eV": {"+1": 1.27, "0": 1.67, "-1": 2.42, "-2": 3.67}, "formation_energy_with_fermi_level_in_mid_gap_eV": 1.35, "growth_for_these_energies": {"favours_the_defect": "most", "chemical_potentials_from_elements_at_0_K_eV": {"Au": 0.0, "Al": -1.17}, "in_equilibrium_with": ["the phases into which the crystal would decompose, in its place", "elemental Au", "solid Au₂As₃ (structure by analogy)", "solid AlAs from the Materials Project"]}, "unpaired_electrons": {"+1": 1, "0": null, "-1": 1, "-2": 0}, "capture_of_a_carrier": {"charge_before": -2, "captures": "hole", "zero_phonon_line_eV": 1.24, "relaxation_energy_eV": 0.14, "mean_phonon_energy_meV": 24, "huang_rhys_factor": 6.0, "classical_barrier_to_nonradiative_capture_eV": 2.09, "emission_peak_if_radiative_eV": 1.1, "emission_width_at_300_K_eV": 0.21}}, "bader_charges": {"method": "Bader's partition of r²SCAN's density in our DFT code, on VASP's structures and spins, in units of e. They are usually much smaller than formal charges.", "by_the_cell's_charge": {"+2": {"guest": -0.18, "atom_that_it_replaces": 2.09, "nearest_neighbours": [{"element": "As", "count": 4, "mean_charge": -1.03, "in_the_perfect_crystal": -1.78}]}, "+1": {"guest": -0.19, "atom_that_it_replaces": 2.09, "nearest_neighbours": [{"element": "As", "count": 4, "mean_charge": -1.13, "in_the_perfect_crystal": -1.78}]}, "0": {"guest": -0.2, "atom_that_it_replaces": 2.09, "nearest_neighbours": [{"element": "As", "count": 4, "mean_charge": -1.22, "in_the_perfect_crystal": -1.78}]}, "−1": {"guest": -0.23, "atom_that_it_replaces": 2.09, "nearest_neighbours": [{"element": "As", "count": 4, "mean_charge": -1.32, "in_the_perfect_crystal": -1.78}]}, "−2": {"guest": -0.29, "atom_that_it_replaces": 2.09, "nearest_neighbours": [{"element": "As", "count": 4, "mean_charge": -1.41, "in_the_perfect_crystal": -1.78}]}}}, "second_code": {"method": "Our DFT code repeated the stable states in r²SCAN as single points on VASP's structures and spins, with its own PAW files and its own energies of the elements. It then searched each for a lower electronic state, with the spin free and the atoms held. The structures, the band edges, any change in a larger supercell and any hydrogen-like estimate are taken from the first calculation, so those aren't checked.", "levels_above_valence_band": {"(+1/0)": {"VASP_eV": 0.39, "dft_eV": 0.39, "difference_as_percent_of_the_gap": 0.0}, "(0/−1)": {"VASP_eV": 0.76, "dft_eV": 0.76, "difference_as_percent_of_the_gap": 0.0}, "(−1/−2)": {"VASP_eV": 1.24, "dft_eV": 1.24, "difference_as_percent_of_the_gap": 0.0}}, "formation_energy_from_the_elements_in_mid_gap": {"VASP_eV": 2.49, "dft_eV": 2.52, "difference_as_percent": 1.3}, "search_by_charge": {"+2": "It found no state more than 0.05 eV lower.", "+1": "It found no state more than 0.05 eV lower.", "0": "It found no state more than 0.05 eV lower.", "−1": "It found no state more than 0.05 eV lower.", "−2": "It found no state more than 0.05 eV lower."}}, "g0w0": {"method": "Our DFT code ran G₀W₀ from r²SCAN, without spin–orbit coupling, on the host's own cell, with a k-mesh of 3×3×3, and on the defect's closed shells, with the supercell's 48 sites and one k-point. A closed shell's quasiparticle gives the level with the atoms held, and our own code corrects that for the cell's size, taking its charge as a point. VASP's energy of the relaxation that follows is added where an electron leaves, and subtracted where one arrives. A level that takes several electrons at once is the mean of its steps. These levels weren't converged in the cell's size or checked against measurements, and a d or f level can depend strongly on the functional from which G₀W₀ starts.", "host's_gap_eV": 2.34, "levels": {"(+1/0)": {"r²SCAN's_level_as_percent_of_HSE06's_gap": 18, "G₀W₀'s_level_above_its_valence_band_eV": 0.42, "as_percent_of_its_gap": 18, "steps": [{"from_charge": 0, "to_charge": 1, "G₀W₀'s_level_with_the_atoms_held_eV": 0.13, "r²SCAN's_relaxation_energy_eV": 0.12, "change_in_a_larger_supercell_eV": 0.18}]}, "(0/−1)": {"r²SCAN's_level_as_percent_of_HSE06's_gap": 35, "G₀W₀'s_level_above_its_valence_band_eV": 0.83, "as_percent_of_its_gap": 35, "steps": [{"from_charge": 0, "to_charge": -1, "G₀W₀'s_level_with_the_atoms_held_eV": 0.99, "r²SCAN's_relaxation_energy_eV": 0.15, "change_in_a_larger_supercell_eV": -0.01}]}, "(−1/−2)": {"r²SCAN's_level_as_percent_of_HSE06's_gap": 58, "G₀W₀'s_level_above_its_valence_band_eV": 1.28, "as_percent_of_its_gap": 54, "steps": [{"from_charge": -2, "to_charge": -1, "G₀W₀'s_level_with_the_atoms_held_eV": 1.14, "r²SCAN's_relaxation_energy_eV": 0.14}]}}}}, "HSE06": {"method": {"name": "HSE06 supercell at one k-point, with the atoms relaxed from where r²SCAN left them after a search in PBEsol, and corrected for its size, with r²SCAN's changes of energy in a larger supercell of 96 atoms", "program": "Our DFT code, after the semilocal runs in VASP 6.6.1, with our own scripts for the search, the relaxations and the size correction", "known_error": "As it's run here, against 33 measured levels of 4d and 5d metals on a site (21 in Si or Ge), this method was 0.12 eV off on average, or 10% of the gap (32% at worst), and mostly too high, where guessing mid-gap is 26% off. Any that it didn't find in the gap (6) count as at its edge. That passed our mark. The tests of the method as it's run here weren't blind: the calculation, and our rules for which values count, were refined after results on those cases had been seen, though nothing was fitted to them."}, "values": {"host_band_gap_eV": 2.15, "stable_charges": [1, 0, -1, -2], "transition_levels": [{"charges": "+1/0", "above_valence_band_eV": 0.28, "below_conduction_band_eV": 1.87}, {"charges": "0/-1", "above_valence_band_eV": 0.68, "below_conduction_band_eV": 1.47}, {"charges": "-1/-2", "above_valence_band_eV": 1.15, "below_conduction_band_eV": 1.0}], "capture_of_a_carrier": {"charge_before": -2, "captures": "hole", "zero_phonon_line_eV": 1.15, "relaxation_energy_eV": 0.17, "mean_phonon_energy_meV": 25, "huang_rhys_factor": 6.7, "classical_barrier_to_nonradiative_capture_eV": 1.45, "emission_peak_if_radiative_eV": 0.98, "emission_width_at_300_K_eV": 0.23}}}, "DD-RSH-CAM": {"method": {"name": "DD-RSH-CAM supercell at one k-point, with the atoms relaxed from where r²SCAN left them after a search in PBEsol, and corrected for its size, with r²SCAN's changes of energy in a larger supercell of 96 atoms", "program": "Our DFT code, after the semilocal runs in VASP 6.6.1, with our own scripts for the search, the relaxations and the size correction", "known_error": "As it's run here, against 31 measured levels of 4d and 5d metals on a site (21 in Si or Ge), this method was 0.17 eV off on average, or 13% of the gap (32% at worst), and mostly too high, where guessing mid-gap is 25% off. Any that it didn't find in the gap (6) count as at its edge. That passed our mark. It gave no value for 2 more. The tests of the method as it's run here weren't blind: the calculation, and our rules for which values count, were refined after results on those cases had been seen, though nothing was fitted to them."}, "values": {"host_band_gap_eV": 2.26, "stable_charges": [1, 0, -1, -2], "transition_levels": [{"charges": "+1/0", "above_valence_band_eV": 0.35, "below_conduction_band_eV": 1.9}, {"charges": "0/-1", "above_valence_band_eV": 0.72, "below_conduction_band_eV": 1.53}, {"charges": "-1/-2", "above_valence_band_eV": 1.19, "below_conduction_band_eV": 1.07}], "capture_of_a_carrier": {"charge_before": -2, "captures": "hole", "zero_phonon_line_eV": 1.19, "relaxation_energy_eV": 0.17, "mean_phonon_energy_meV": 24, "huang_rhys_factor": 6.8, "classical_barrier_to_nonradiative_capture_eV": 1.59, "emission_peak_if_radiative_eV": 1.02, "emission_width_at_300_K_eV": 0.23}}}}, "agreement": "The functionals r²SCAN, HSE06 and DD-RSH-CAM agree that this defect can turn positive (a donor level) or negative (an acceptor level), and that it is stable at a charge of +1, 0, −1 and −2. A level counts here however deep it is, and needn't dope the crystal. Further charges may be stable in r²SCAN. Of the levels that can be compared, (+1/0) differs most: r²SCAN, HSE06 and DD-RSH-CAM put it 18%, 13% and 15% of the way up their gaps, and differ by 5% of the gap. These results aren't independent: the hybrids start from r²SCAN's structures and spins, or from each other's, and try no other charge, and r²SCAN takes HSE06's band edges.", "formation_energy_from_the_elements_in_mid_gap": {"about": "The guest comes from its element at 0 K, and any atom that it replaces returns to its own, so no compound limits their chemical potentials. The Fermi level is in the middle of HSE06's gap, and each method has its own lowest charge there. The elements have r²SCAN's structures and magnetic orders in each method, but for weak moments and moves worth under 0.05 eV, and any change that r²SCAN found in a larger supercell is added in each. Unless it's noted otherwise, the r²SCAN and rev-vdW-DF2 values are VASP's, shifted by our DFT code's difference from it on single points in r²SCAN. The HSE06 value comes from the same code and supercells as its levels, with no dispersion forces. The rev-vdW-DF2 value comes from single points in VASP on r²SCAN's structures and spins, at each charge within 0.5 eV of the lowest in r²SCAN. HSE06's and rev-vdW-DF2's formation energies haven't been checked against measurements.", "r²SCAN": {"program": "VASP, shifted towards our DFT code", "charge": -1, "energy_eV": 2.52}, "HSE06": {"program": "our DFT code", "charge": -1, "energy_eV": 2.53, "by_charge_with_fermi_level_at_valence_band_top_eV": {"+1": 2.64, "0": 2.92, "−1": 3.6, "−2": 4.75}}, "rev-vdW-DF2": {"program": "VASP, shifted towards our DFT code", "charge": -1, "energy_eV": 2.37}, "agreement": {"on_the_sign": "they agree", "spread_eV": 0.16, "spread_as_percent_of_the_mean_size": 6}}, "explaining_quantities": {"about": "These are for the first supercell, and the charges that came out stable, except those whose energy is only an estimate. Each functional relaxes from the last one's structure, and stops once it's predicted to gain under 8 meV more (16 in r²SCAN, after its first step), so distances may be a few hundredths of an Å off its own minimum, or still the last one's. One k-point can split bonds that should be equal, by as much as 6% for a soft centre in a narrow gap, and so a splitting of that size doesn't show a real distortion. A guest's move off its site may be false too. Orbitals are Kohn–Sham ones at the supercell's one k-point, which misses the band edges, and count from that functional's own valence-band top with no correction for the cell's charge, so they aren't transition levels. The nearest atoms needn't all be bonded.", "host_band_edges_on_r²SCAN's_structure_with_the_mean_potentials_aligned": {"r²SCAN": {"valence_band_top_eV": 0.0, "conduction_band_bottom_eV": 1.87}, "HSE06": {"valence_band_top_eV": -0.21, "conduction_band_bottom_eV": 1.94}}, "host_static_permittivity_in_r²SCAN_principal_values": [11.2, 11.2, 11.2], "r²SCAN": {"moments_and_shares": "within VASP's atomic spheres", "nearest_atoms_of_the_replaced_atom_Å": {"As": [2.47, 2.47, 2.47, 2.47]}, "by_charge": {"+2": {"is_settled": false, "nearest_atoms_Å": {"As": [2.52, 2.52, 2.55, 2.56]}, "guest_off_its_site_Å": 0.06, "largest_move_of_a_host_atom_Å": 0.18, "the_cell's_moment_μB": 0, "highest_filled_orbital": {"eV": -0.37, "percent_on_the_guest": 9}, "lowest_empty_orbital": {"eV": 0.0, "percent_on_the_guest": 22}}, "+1": {"nearest_atoms_Å": {"As": [2.52, 2.52, 2.56, 2.56]}, "guest_off_its_site_Å": 0.08, "largest_move_of_a_host_atom_Å": 0.19, "the_cell's_moment_μB": 1, "moment_on_the_guest_μB": 0.12, "highest_filled_orbital": {"eV": -0.1, "percent_on_the_guest": 20}, "lowest_empty_orbital": {"eV": 0.17, "percent_on_the_guest": 24}}, "0": {"is_settled": false, "nearest_atoms_Å": {"As": [2.53, 2.53, 2.54, 2.54]}, "guest_off_its_site_Å": 0.0, "largest_move_of_a_host_atom_Å": 0.19, "the_cell's_moment_μB": 0, "highest_filled_orbital": {"eV": 0.06, "percent_on_the_guest": 23}, "lowest_empty_orbital": {"eV": 0.48, "percent_on_the_guest": 30}}, "-1": {"nearest_atoms_Å": {"As": [2.54, 2.54, 2.55, 2.55]}, "guest_off_its_site_Å": 0.01, "largest_move_of_a_host_atom_Å": 0.12, "the_cell's_moment_μB": 1, "moment_on_the_guest_μB": 0.18, "highest_filled_orbital": {"eV": 0.41, "percent_on_the_guest": 30}, "lowest_empty_orbital": {"eV": 0.71, "percent_on_the_guest": 34}}, "-2": {"nearest_atoms_Å": {"As": [2.53, 2.54, 2.54, 2.56]}, "guest_off_its_site_Å": 0.03, "largest_move_of_a_host_atom_Å": 0.08, "the_cell's_moment_μB": 0, "highest_filled_orbital": {"eV": 0.65, "percent_on_the_guest": 36}, "lowest_empty_orbital": {"eV": 2.36, "percent_on_the_guest": 2}}}}, "HSE06": {"moments_and_shares": "Hirshfeld's and Voronoi's, in our DFT code", "nearest_atoms_of_the_replaced_atom_Å": {"As": [2.47, 2.47, 2.47, 2.47]}, "by_charge": {"+1": {"nearest_atoms_Å": {"As": [2.51, 2.51, 2.56, 2.56]}, "guest_off_its_site_Å": 0.08, "largest_move_of_a_host_atom_Å": 0.2, "the_cell's_moment_μB": 1, "moment_on_the_guest_μB": 0.16, "highest_filled_orbital": {"eV": -0.14, "percent_on_the_guest": 12}, "lowest_empty_orbital": {"eV": 0.45, "percent_on_the_guest": 16}}, "0": {"nearest_atoms_Å": {"As": [2.52, 2.53, 2.53, 2.53]}, "guest_off_its_site_Å": 0.0, "largest_move_of_a_host_atom_Å": 0.2, "the_cell's_moment_μB": 0, "highest_filled_orbital": {"eV": 0.0, "percent_on_the_guest": 14}, "lowest_empty_orbital": {"eV": 0.79, "percent_on_the_guest": 20}}, "-1": {"nearest_atoms_Å": {"As": [2.53, 2.53, 2.54, 2.54]}, "guest_off_its_site_Å": 0.01, "largest_move_of_a_host_atom_Å": 0.12, "the_cell's_moment_μB": 1, "moment_on_the_guest_μB": 0.23, "highest_filled_orbital": {"eV": 0.34, "percent_on_the_guest": 18}, "lowest_empty_orbital": {"eV": 1.02, "percent_on_the_guest": 22}}, "-2": {"nearest_atoms_Å": {"As": [2.53, 2.53, 2.53, 2.55]}, "guest_off_its_site_Å": 0.02, "largest_move_of_a_host_atom_Å": 0.07, "the_cell's_moment_μB": 0, "highest_filled_orbital": {"eV": 0.55, "percent_on_the_guest": 21}, "lowest_empty_orbital": {"eV": 2.65, "percent_on_the_guest": 1}}}}, "DD-RSH-CAM": {"moments_and_shares": "Hirshfeld's and Voronoi's, in our DFT code", "nearest_atoms_of_the_replaced_atom_Å": {"As": [2.47, 2.47, 2.47, 2.47]}, "by_charge": {"+1": {"nearest_atoms_Å": {"As": [2.52, 2.52, 2.56, 2.57]}, "guest_off_its_site_Å": 0.09, "largest_move_of_a_host_atom_Å": 0.21, "the_cell's_moment_μB": 1, "moment_on_the_guest_μB": 0.15, "highest_filled_orbital": {"eV": -0.15, "percent_on_the_guest": 11}, "lowest_empty_orbital": {"eV": 0.59, "percent_on_the_guest": 14}}, "0": {"no_atom_moved_in_this_functional": true, "nearest_atoms_Å": {"As": [2.53, 2.53, 2.54, 2.54]}, "guest_off_its_site_Å": 0.0, "largest_move_of_a_host_atom_Å": 0.19, "the_cell's_moment_μB": 0, "highest_filled_orbital": {"eV": 0.0, "percent_on_the_guest": 12}, "lowest_empty_orbital": {"eV": 0.91, "percent_on_the_guest": 18}}, "-1": {"no_atom_moved_in_this_functional": true, "nearest_atoms_Å": {"As": [2.54, 2.54, 2.55, 2.55]}, "guest_off_its_site_Å": 0.01, "largest_move_of_a_host_atom_Å": 0.12, "the_cell's_moment_μB": 1, "moment_on_the_guest_μB": 0.21, "highest_filled_orbital": {"eV": 0.31, "percent_on_the_guest": 16}, "lowest_empty_orbital": {"eV": 1.13, "percent_on_the_guest": 20}}, "-2": {"nearest_atoms_Å": {"As": [2.54, 2.54, 2.54, 2.56]}, "guest_off_its_site_Å": 0.03, "largest_move_of_a_host_atom_Å": 0.08, "the_cell's_moment_μB": 0, "highest_filled_orbital": {"eV": 0.51, "percent_on_the_guest": 18}, "lowest_empty_orbital": {"eV": 2.75, "percent_on_the_guest": 1}}}}}, "structure": {"host": {"relaxed_in": "r²SCAN", "relaxed_by": "our DFT code", "cell": {"a": 5.781}, "sites": [["In", "1a", 0, 0, 0], ["Al", "3c", 0, 0.5, 0.5], ["As", "4e", 0.2605, 0.2605, 0.2605]], "starting_structure": "an ordered model of a disordered alloy, made by putting other elements into a structure from the Materials Project or the Crystallography Open Database and relaxing it with the learned potential PET-OMat"}, "defect_in_r²SCAN": {"supercell_vectors_Å": [[-5.781, -5.781, 5.781], [-5.781, 5.781, 5.781], [-5.781, 0.0, -11.561]], "the_16_nearest_atoms_from_the_guest_by_charge_Å": {"+2, not settled": [["As", 1.68, -1.27, -1.38], ["As", -1.68, -1.27, 1.4], ["As", -1.65, 1.42, -1.33], ["As", 1.66, 1.41, 1.34], ["In", -0.06, -2.73, -2.79], ["In", 0.07, -2.73, 2.79], ["In", -0.01, 2.87, -2.82], ["In", 0.02, 2.88, 2.82], ["Al", -2.98, -2.83, -0.03], ["Al", 3.0, -2.83, 0.04], ["Al", -2.98, 0.0, -2.89], ["Al", 2.99, 0.0, 2.91], ["Al", 3.0, 0.12, -2.94], ["Al", -2.99, 0.12, 2.95], ["Al", -2.96, 3.0, 0.09], ["Al", 2.97, 3.0, -0.08]], "+1": [["As", 1.66, -1.23, -1.44], ["As", -1.66, -1.23, 1.45], ["As", -1.63, 1.4, -1.4], ["As", 1.63, 1.4, 1.41], ["In", -0.03, -2.72, -2.83], ["In", 0.04, -2.72, 2.83], ["Al", -2.94, -2.77, -0.02], ["Al", 2.95, -2.77, 0.02], ["In", -0.01, 2.89, -2.84], ["In", 0.02, 2.89, 2.85], ["Al", -2.93, 2.95, 0.05], ["Al", 2.93, 2.95, -0.04], ["Al", -2.98, 0.03, -2.93], ["Al", 2.98, 0.03, 2.94], ["Al", 3.01, 0.12, -2.97], ["Al", -3.0, 0.12, 2.97]], "0, not settled": [["As", 1.62, -1.27, -1.48], ["As", -1.62, -1.27, 1.48], ["As", -1.62, 1.28, -1.48], ["As", 1.62, 1.28, 1.48], ["In", 0.0, -2.8, 2.86], ["In", 0.0, -2.8, -2.86], ["In", -0.02, 2.8, -2.87], ["In", 0.02, 2.8, 2.87], ["Al", -2.89, -2.8, 0.0], ["Al", 2.9, -2.8, 0.01], ["Al", 2.89, 2.82, 0.0], ["Al", -2.89, 2.82, 0.0], ["Al", -2.98, -0.03, -2.99], ["Al", 2.98, -0.03, 3.0], ["Al", 3.01, 0.02, -2.98], ["Al", -3.01, 0.02, 2.98]], "-1": [["As", 1.6, -1.34, -1.45], ["As", -1.59, -1.34, 1.46], ["As", -1.59, 1.36, -1.45], ["As", 1.6, 1.35, 1.46], ["In", 0.03, -2.84, -2.87], ["In", -0.02, -2.84, 2.87], ["In", -0.02, 2.84, -2.86], ["In", 0.03, 2.85, 2.87], ["Al", -2.9, -2.84, 0.03], ["Al", 2.91, -2.84, -0.02], ["Al", 2.89, 2.86, 0.02], ["Al", -2.89, 2.86, -0.02], ["Al", -2.94, 0.02, -2.94], ["Al", 2.96, -0.01, -2.93], ["Al", -2.95, -0.01, 2.94], ["Al", 2.94, 0.02, 2.95]], "-2": [["As", 1.57, -1.42, -1.38], ["As", -1.56, 1.43, -1.4], ["As", -1.54, -1.42, 1.44], ["As", 1.58, 1.41, 1.43], ["In", -0.02, 2.88, -2.84], ["In", 0.07, -2.89, -2.85], ["Al", -2.89, 0.05, -2.87], ["Al", 2.91, -0.05, -2.85], ["In", 0.05, 2.87, 2.88], ["Al", -2.88, -0.05, 2.9], ["In", -0.04, -2.89, 2.9], ["Al", -2.88, 2.9, -0.01], ["Al", -2.89, -2.9, 0.08], ["Al", 2.9, 2.9, 0.07], ["Al", 2.92, -2.9, -0.03], ["Al", 2.9, 0.05, 2.92]]}}}, "notes": {"on all the methods": ["Charges from +4 to −2 were calculated, in a supercell of 48 atoms whose images lie 10.0 Å apart. There, at one mean-value k-point, away from Γ, VASP relaxed 61 defect structures with PBEsol, and then, with r²SCAN, the best at each charge that the defect held. A relaxation stops, often at its first step in the second functional, once it is predicted to gain under 4 meV more in the first or 8 meV in the second (16 after its first step), and that gain is counted. One that runs out of steps may have up to 50 meV left. The size correction (after Kumagai and Oba) uses a static permittivity of 11.2. Of the structures in PBEsol, 36 began from random distortions, at charges of +2, +1, 0, −1 and −2. Where PBEsol left other forms near the best there, the lowest few were relaxed in r²SCAN too. That stage found no clearly lower state that is counted.", "An electron that might trap itself beside it wasn't sought.", "Only the nearest neighbours are listed, so longer bonds may be left out.", "Every value leaves out spin–orbit coupling, which in r²SCAN narrows the host's gap by 0.10 eV (5%). It is strong in the 5d shell of Au, so any level or spin that involves that shell is less sure.", "The host was relaxed with its symmetry kept. On a coarser k-mesh that both codes took, VASP's gap with the supercell's PAW files differs from our DFT code's in HSE06 by +0.001 eV (+0.0%), and in DD-RSH-CAM by +0.015 eV (+0.7%).", "DD-RSH-CAM's share of exact exchange comes from the electronic permittivity in r²SCAN, and wasn't made self-consistent. Fitted to the screening in the random-phase approximation on r²SCAN's bands, its inverse range is 1.19 Å⁻¹.", "The search can still miss a lower structure. In 91 settled defects of a random sample, twelve further random starting structures at each charge that they held lowered the least energy at some Fermi level by over 0.1 eV in 11, in r²SCAN's first supercell. The median of those falls was 0.4 eV (17% of the gap), and the largest 1.9 eV. Counting unstable charges too, 27 of 424 states fell by over 0.1 eV. This record's values include no such further random structures.", "To scale any error here, 0.1 eV is 4.6% of this crystal's gap in HSE06. The tests and other runs of ours that the methods' notes cite mostly used earlier builds of the programs."], "on r²SCAN": ["Aligned by the mean electrostatic potential, HSE06's valence-band top lies 0.21 eV below r²SCAN's, and its conduction-band bottom 0.07 eV above r²SCAN's, whose gap is 1.87 eV with the supercell's settings. Unless it is said below, a deep level stays put while those edges move, so its depth changes by that edge's shift.", "With r²SCAN, VASP also relaxed the states that are stable or nearly so in a larger supercell, of 96 atoms whose images lie 14.2 Å apart, and corrected them likewise. That changed their energies by −0.35 eV at +2, −0.16 eV at +1, +0.02 eV at 0, +0.01 eV at −1 and +0.01 eV at −2. The results include those changes, while the structures and the relaxation that follows a capture are the first cell's. Any other charge takes the change of the nearest one that was repeated. Counting from the valence-band top, the first cell alone gave (+1/0) at 0.21 eV; (0/−1) at 0.77 eV; (−1/−2) at 1.25 eV. Not all of that is settled. A still larger cell might move (+2/+1) and (+1/0) by up to as much again, either way.", "It isn't clear whether one of its orbitals shifts with a band edge from r²SCAN to HSE06, which leaves its level (+2/+1) unsettled.", "At a charge of 0, it has 4 As at 2.54 Å, where Al had 4 As at 2.47 Å. At a charge of −1, with one unpaired electron and 31% of the atoms' spin on one Au, it has 4 As at 2.54 Å, where Al had 4 As at 2.47 Å. At a charge of +1, with one unpaired electron and 61% of the atoms' spin on one Au and three As, it has 4 As at 2.52 to 2.56 Å, where Al had 4 As at 2.47 Å. At a charge of +2, it has 4 As at 2.52 to 2.56 Å, where Al had 4 As at 2.47 Å. At a charge of −2, it has 4 As at 2.54 Å, where Al had 4 As at 2.47 Å.", "These energies put the crystal 11 meV per atom above its competing phases of other formulas, which is within the functional's error, so it is taken as level with them, which narrows the chemical potentials' range or fixes them.", "At a charge of −2 the defect can capture a hole from the valence-band top, which frees 1.24 eV. The atoms then move, by 2.6 amu^½ Å in mass-weighted distance, and give 0.14 eV to phonons, so the emission peaks at 1.10 eV. Of that relaxation, 0.03 eV is the correction for the cell's size, mostly for the ions' polarisation beyond it. The motion and its forces are only those within the cell. By the forces that set off that motion, the phonons' mean energy is 24 meV, and so the Huang–Rhys factor is 6.0. That makes the band 0.14 eV wide at half its height in the cold, and 0.21 eV at 300 K. The two states' parabolas cross 2.1 eV up, which is the classical barrier to capture without light. Any error in HSE06's gap passes into these energies. Stiff modes rule the phonons' mean energy, so the Huang–Rhys factor is a lower bound. This isn't the light of a transition within Au's own d or f shells, which wasn't calculated. In our tests of an earlier version of this method in GaN, emission peaks were 0.15 to 0.9 eV too low, or 4 to 26% of its gap.", "Where Au has a partly filled d or f shell, its levels are less sure, since r²SCAN misplaces such a shell. The spin isn't settled, since in the first supercell, with two unpaired electrons the charge of 0 lies only about 0.01 eV higher than with none. No sure result came of the search for a distortion that traps a hole at a charge of 0, so a lower state at a charge of +1 may have been missed.", "The energy at a charge of +2 turns on whether one of its orbitals shifts with a band edge from r²SCAN to HSE06, so neither that nor its levels are settled. Whether a charge more positive than +1 is stable isn't known, since that turns on an energy that this method can't give.", "These numbers aren't settled, and are only for information. With the Fermi level at the valence-band top, the formation energy came out at 3.16 eV at a charge of +4, 2.09 eV at +3 and 1.25 eV at +2. Counted from the valence-band top, the runs put the level (+2/+1) at 0.03 eV.", "With the Fermi level less than 0.32 eV below the conduction-band bottom its energy is below zero, so it would form until it had pushed the Fermi level back.", "The chemical potentials rest on energies at 0 K in r²SCAN, by our DFT code, of the elements, the host and any competing phases, each relaxed within its symmetry and searched for lower magnetic states in small cells. Those phases were picked from lists of known and predicted crystals by earlier calculations and learned potentials' estimates, so one may have been missed. Unmeasured cells that seem to be only the host with a little of the guest weren't counted.", "The potentials depend on a compound of which our lists have no measured structure. If it isn't really so stable, the defect would usually cost less."], "on HSE06": ["Our DFT code then relaxed the perfect cell and ten of the defect's structures in HSE06, on the same lattice. The perfect cell's atoms moved by up to 0.01 Å, which gained 0.00 eV, and the defect's structures were given the same moves beforehand. The valence-band top and the gap of 2.15 eV are HSE06's by our DFT code for the crystal's own cell, whose atoms were relaxed likewise, but on a k-mesh and with its symmetry kept. That hardly changed the gap.", "At each structure's end our DFT code searched for a lower electronic state, with the net spin free. The atoms were held in that search, so it can miss a state that is lower only once they have moved. For the states that count it found none more than 0.03 eV lower.", "With r²SCAN, VASP also relaxed the states that are stable or nearly so in a larger supercell, of 96 atoms whose images lie 14.2 Å apart, and corrected them likewise. That changed their energies by −0.35 eV at +2, −0.16 eV at +1, +0.02 eV at 0, +0.01 eV at −1 and +0.01 eV at −2. HSE06 wasn't run in that cell, and its energies at those charges are given the same changes. A still larger cell might move a level by up to as much again, either way. Any other charge takes the change of the nearest one that was repeated.", "As the Fermi level rises through the gap, the defect's charge goes from +1 to 0, then −1, then −2. (+1/0) lies 0.28 eV above the valence-band top and 1.87 eV below the conduction-band bottom. (0/−1) lies 0.68 eV above the valence-band top and 1.47 eV below the conduction-band bottom. (−1/−2) lies 1.15 eV above the valence-band top and 1.00 eV below the conduction-band bottom.", "Counting from the valence-band top, the study from r²SCAN's energies, in the same gap, has (+2/+1) at 0.02 eV; (+1/0) at 0.39 eV; (0/−1) at 0.76 eV; (−1/−2) at 1.24 eV. Not all of that study's levels are settled.", "At a charge of 0, it has 4 As at 2.53 Å, where Al had 4 As at 2.47 Å. At a charge of +1, with one unpaired electron and 64% of the atoms' spin on four As and one Au, it has 4 As at 2.51 to 2.56 Å, where Al had 4 As at 2.47 Å. At a charge of −1, with one unpaired electron and 67% of the atoms' spin on one Au and four As, it has 4 As at 2.54 Å, where Al had 4 As at 2.47 Å. At a charge of −2, it has 4 As at 2.53 Å, where Al had 4 As at 2.47 Å.", "The defect's own relaxation in HSE06 gained 0.01 eV at +4, 0.01 eV at +3, 0.01 eV at +2, 0.01 eV at +1, 0.01 eV at 0, 0.01 eV at −1 and 0.01 eV at −2.", "At a charge of −2 the defect can capture a hole from the valence-band top, which frees 1.15 eV. The atoms then move, by 2.7 amu^½ Å in mass-weighted distance, and give 0.17 eV to phonons, so the emission peaks at 0.98 eV. Of that relaxation, 0.03 eV is the correction for the cell's size, mostly for the ions' polarisation beyond it. The motion and its forces are only those within the cell. By the forces that set off that motion, the phonons' mean energy is 25 meV, and so the Huang–Rhys factor is 6.7. That makes the band 0.15 eV wide at half its height in the cold, and 0.23 eV at 300 K. The two states' parabolas cross 1.5 eV up, which is the classical barrier to capture without light. Any error in HSE06's gap passes into these energies. Stiff modes rule the phonons' mean energy, so the Huang–Rhys factor is a lower bound. This isn't the light of a transition within Au's own d or f shells, which wasn't calculated. This hybrid's light, as it's calculated here, wasn't checked against measurement.", "Where Au has a partly filled d or f shell, its levels are less sure, since its starting structures and spins come from semilocal functionals, and a hybrid too can misplace such a shell. No sure result came of the search for a distortion that traps a hole at a charge of 0, so a lower state at a charge of +1 may have been missed."], "on DD-RSH-CAM": ["Our DFT code then relaxed the perfect cell and ten of the defect's structures in DD-RSH-CAM, on the same lattice. The perfect cell's atoms hardly moved. The valence-band top and the gap of 2.26 eV are DD-RSH-CAM's by our DFT code for the crystal's own cell, whose atoms were relaxed likewise, but on a k-mesh and with its symmetry kept. That hardly changed the gap. DD-RSH-CAM's share of exact exchange falls from 100% at short range to 11% at long range, which is the inverse of the crystal's electronic permittivity, and is half way between at 0.4 Å.", "At each structure's end our DFT code searched for a lower electronic state, with the net spin free. The atoms were held in that search, so it can miss a state that is lower only once they have moved. At a charge of 0 that search didn't finish.", "With r²SCAN, VASP also relaxed the states that are stable or nearly so in a larger supercell, of 96 atoms whose images lie 14.2 Å apart, and corrected them likewise. That changed their energies by −0.35 eV at +2, −0.16 eV at +1, +0.02 eV at 0, +0.01 eV at −1 and +0.01 eV at −2. DD-RSH-CAM wasn't run in that cell, and its energies at those charges are given the same changes. A still larger cell might move a level by up to as much again, either way. Any other charge takes the change of the nearest one that was repeated.", "As the Fermi level rises through the gap, the defect's charge goes from +1 to 0, then −1, then −2. (+1/0) lies 0.35 eV above the valence-band top and 1.90 eV below the conduction-band bottom. (0/−1) lies 0.72 eV above the valence-band top and 1.53 eV below the conduction-band bottom. (−1/−2) lies 1.19 eV above the valence-band top and 1.07 eV below the conduction-band bottom.", "Counting from the valence-band top, the study from r²SCAN's energies, in HSE06's gap of 2.2 eV, has (+2/+1) at 0.02 eV; (+1/0) at 0.39 eV; (0/−1) at 0.76 eV; (−1/−2) at 1.24 eV. That puts (+2/+1) 2.13 eV, (+1/0) 1.76 eV, (0/−1) 1.39 eV and (−1/−2) 0.91 eV below HSE06's conduction-band bottom. Not all of that study's levels are settled.", "At a charge of 0, it has 4 As at 2.54 Å, where Al had 4 As at 2.47 Å. At a charge of +1, with one unpaired electron and 64% of the atoms' spin on four As and one Au, it has 4 As at 2.52 to 2.57 Å, where Al had 4 As at 2.47 Å. At a charge of −1, with one unpaired electron and 67% of the atoms' spin on one Au and four As, it has 4 As at 2.54 Å, where Al had 4 As at 2.47 Å. At a charge of −2, it has 4 As at 2.54 Å, where Al had 4 As at 2.47 Å.", "The defect's own relaxation in DD-RSH-CAM gained 0.01 eV at +4, 0.01 eV at +3, 0.01 eV at +2, 0.00 eV at +1, 0.00 eV at 0, 0.00 eV at −1 and 0.00 eV at −2.", "At a charge of −2 the defect can capture a hole from the valence-band top, which frees 1.19 eV. The atoms then move, by 2.7 amu^½ Å in mass-weighted distance, and give 0.17 eV to phonons, so the emission peaks at 1.02 eV. Of that relaxation, 0.04 eV is the correction for the cell's size, mostly for the ions' polarisation beyond it. The motion and its forces are only those within the cell. By the forces that set off that motion, the phonons' mean energy is 24 meV, and so the Huang–Rhys factor is 6.8. That makes the band 0.15 eV wide at half its height in the cold, and 0.23 eV at 300 K. The two states' parabolas cross 1.6 eV up, which is the classical barrier to capture without light. Any error in DD-RSH-CAM's gap passes into these energies. Stiff modes rule the phonons' mean energy, so the Huang–Rhys factor is a lower bound. This isn't the light of a transition within Au's own d or f shells, which wasn't calculated. This hybrid's light, as it's calculated here, wasn't checked against measurement.", "Where Au has a partly filled d or f shell, its levels are less sure, since its starting structures and spins come from semilocal functionals, and a hybrid too can misplace such a shell. No sure result came of the search for a distortion that traps a hole at a charge of 0, so a lower state at a charge of +1 may have been missed."]}, "run_times": ["HSE06 single point, with a search for lower states, in our DFT code, 2 runs (48 atoms): 122 to 846 s each on 8 vCPUs (AMD EPYC, Intel Xeon).", "HSE06 relaxation, with a search for lower states, in our DFT code, 12 runs (48 atoms): 112 to 2,345 s each on 8 vCPUs (AMD EPYC, Intel Xeon).", "HSE06 band edges of the host in our DFT code (8 atoms): 9 s on 16 vCPUs (AMD EPYC).", "HSE06 relaxation of the host's own cell in our DFT code (8 atoms): 13 s on 8 vCPUs (AMD EPYC).", "HSE06 band edges of the host in our DFT code (8 atoms): 14 s on 8 vCPUs (AMD EPYC).", "DD-RSH-CAM single point, with a search for lower states, in our DFT code, 2 runs (48 atoms): 136 to 986 s each on 8 vCPUs (AMD EPYC, Intel Xeon).", "DD-RSH-CAM relaxation, with a search for lower states, in our DFT code, 12 runs (48 atoms): 70 to 3,095 s each on 8 vCPUs (AMD EPYC, Intel Xeon).", "DD-RSH-CAM band edges of the host in our DFT code (8 atoms): 12 s on 16 vCPUs (AMD EPYC).", "DD-RSH-CAM relaxation of the host's own cell in our DFT code (8 atoms): 19 s on 8 vCPUs (AMD EPYC).", "DD-RSH-CAM band edges of the host in our DFT code (8 atoms): 50 s on 8 vCPUs (Intel Xeon).", "HSE06 single point of a reference in our DFT code, 2 runs (1 atoms): 9 s each on 8 vCPUs (AMD EPYC).", "r²SCAN single point, with a search for lower states, in our DFT code, 6 runs (48 atoms): 40 to 243 s each on 8 vCPUs (AMD EPYC, Intel Xeon).", "r²SCAN single point of a reference in our DFT code, 2 runs (1 atoms): 3 s each on 8 vCPUs (AMD EPYC).", "G₀W₀ of the host in our DFT code (8 atoms): 57 s on 16 vCPUs (Intel Xeon).", "G₀W₀ of a doped supercell in our DFT code, 2 runs (48 atoms): 44 to 140 s each on 16 vCPUs (AMD EPYC, Intel Xeon)."]}